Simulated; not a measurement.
{"formula": "CaS2O3·6H2O", "space_group": "P-1", "property": "band gap under pressure", "method": {"name": "r²SCAN+rVV10, from cells of slightly less and more volume with the shape and atoms relaxed, at 0 K", "program": "dft", "known_error": "In our tests of r²SCAN on nine mostly stiff crystals without moments, the gap's dE/d ln V was on average 1.0 eV from the measured one and its dE/dP 7 meV per GPa, though a soft crystal's error per GPa can be many times that."}, "notes": ["Its molecules, chains or layers are only weakly bound to one another, so the modulus, and any slope per GPa, is rough.", "The remaining notes are on the crystal's structure and ground state.", "The gap in r²SCAN+rVV10 is typically 20 to 30% too narrow, by our tests."], "caution": "Some of these results are doubtful; see the notes after them.", "structure": {"cell": {"a": 5.708, "b": 7.355, "c": 11.074, "alpha": 72.07, "beta": 80.68, "gamma": 87.53}, "sites": [["Ca", "2i", 0.0895, 0.3903, 0.2635], ["H", "2i", -0.0102, 0.7783, 0.0988], ["H", "2i", 0.0329, 0.0395, 0.6163], ["H", "2i", 0.0722, 0.3355, 0.5464], ["H", "2i", 0.1317, 0.9689, 0.7459], ["H", "2i", 0.1707, 0.7297, 0.4744], ["H", "2i", 0.1922, 0.6594, 0.931], ["H", "2i", 0.2623, 0.7804, 0.1029], ["H", "2i", 0.3035, 0.3869, -0.0071], ["H", "2i", 0.3587, 0.6645, 0.8034], ["H", "2i", 0.3576, 0.189, 0.0893], ["H", "2i", 0.4462, 0.0633, 0.3535], ["H", "2i", 0.4619, 0.2226, 0.416], ["S", "2i", 0.3789, 0.1004, 0.8537], ["S", "2i", 0.4454, 0.3014, 0.6803], ["O", "2i", -0.0007, 0.7335, 0.5014], ["O", "2i", 0.0336, 0.9304, 0.6938], ["O", "2i", 0.137, 0.7068, 0.0886], ["O", "2i", 0.222, 0.5968, 0.8637], ["O", "2i", 0.2269, 0.4128, 0.6554], ["O", "2i", 0.3061, 0.3181, 0.0835], ["O", "2i", 0.3579, 0.576, 0.321], ["O", "2i", 0.4352, 0.2013, 0.3367], ["O", "2i", 0.4859, 0.7981, 0.4182]], "relaxed_in": "r²SCAN+rVV10", "starting_structure": "a measured one from the Crystallography Open Database"}, "values": {"gap_slope_with_pressure_meV_per_GPa": 116, "gap_slope_with_log_volume_eV": -3.91, "least_direct_gap_slope_with_log_volume_eV": null, "hydrostatic_bulk_modulus_GPa": 33.7}, "ground_state": {"method": "r²SCAN+rVV10", "program": "dft", "energy_above_hull_meV_per_atom": 12, "band_gap_eV": 4.8, "magnetic_order": "none"}, "notes_on_the_results": {"notes": ["With 2% less and more volume (steps of 0.02 in ln V), and the shape and atoms relaxed, the pressure changes by +0.71 and −0.64 GPa, which is a bulk modulus of 33.7 GPa. Each 1% of volume changes a by 0.35%, b by 0.35% and c by 0.26%, and the angles too.", "The r²SCAN+rVV10 gap changes by +75 meV when squeezed and by −81 meV when stretched, so dE/d ln V is −3.91 eV and dE/dP is 115.9 meV per GPa.", "The least direct gap changes by +77 meV when squeezed and by −85 meV when stretched. Those make no single slope. The squeezed side alone gives a dE/d ln V of −3.83 eV and the stretched side −4.25, and neither counts as a result.", "The remaining notes are on the crystal's structure and ground state.", "Its volume ends 5% smaller than in the measured structure from which it began. The calculation leaves out thermal and zero-point expansion."]}, "run_times": {"this_property": ["r²SCAN+rVV10 relaxation in a fixed cell, 11 runs (48 atoms, 96 k-points): from 22 s (2 steps) to 69 s (8 steps) on 16 vCPUs (AMD EPYC), summing to 8.3 min.", "r²SCAN+rVV10 single point with band energies, 3 runs (48 atoms, 24 k-points, bands at 78 k-points): 15 to 20 s each on 16 vCPUs (AMD EPYC), summing to 54 s.", "Together these used 2.5 vCPU-hours."]}}